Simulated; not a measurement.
{"formula": "Zn4P6ON12", "space_group": "I-43m", "property": "refractive index and optical absorption", "method": {"name": "r²SCAN by independent particles, moved to HSE06's gap, without excitons, local fields, phonons or spin–orbit coupling", "program": "dft", "known_error": "In our tests on 54 crystals with direct gaps over 1.2 eV, it missed the refractive index measured below the gap by 3% on average, while Abbe numbers were about a quarter too high, and absorption near the edge was often only half the measured."}, "notes": ["The remaining notes are on the crystal's structure and ground state.", "The gap in r²SCAN is typically 20 to 30% too narrow, by our tests."], "structure": {"cell": {"a": 8.023}, "sites": [["Zn", "8c", 0.1483, 0.1483, 0.1483], ["P", "12d", 0.25, 0.5, 0], ["O", "2a", 0, 0, 0], ["N", "24g", 0.1374, 0.1374, 0.4015]], "relaxed_in": "r²SCAN", "starting_structure": "a calculated one from the Materials Project"}, "values": {"refractive_index_at_long_wavelengths": 1.97, "electronic_permittivity": 3.89, "refractive_index_at_589_nm": 2.0, "abbe_number": 45, "onset_of_direct_absorption_at_1_per_μm_eV": 4.97, "onset_above_band_gap_eV": 0.33, "onset_of_direct_absorption_at_10_per_μm_eV": 5.65, "direct_absorption_at_589_nm_per_μm": 0, "efficiency_of_an_ideal_solar_cell_0.5_μm_thick_by_direct_absorption_percent": 0.0}, "ground_state": {"method": "r²SCAN", "program": "dft", "energy_above_hull_meV_per_atom": 0, "magnetic_order": "none"}, "notes_on_the_results": {"notes": ["Every transition is moved up by 1.12 eV, which makes the least direct gap 4.70 eV, as in HSE06. The band gap in HSE06 is 4.64 eV, and without phonons nothing is absorbed between the two.", "The transition across r²SCAN's least direct gap, at P, is forbidden or nearly so: its Kane energy 2|p|²/m is under 0.01 eV. The first transition at that point whose mean Kane energy is 1 eV or more lies 0.96 eV higher.", "Up to 12 eV, the mean ε₂, smoothed, has 5 peaks, of which the lowest in energy and the most prominent are 1.9 at 6.0 eV, 2.3 at 6.5 eV, 5.7 at 8.7 eV and 6.7 at 10.2 eV.", "The onsets share the error of HSE06's gap. In our tests on crystals other than halides to which it gave 4 to 6 eV, HSE06 missed 14 measured band gaps by 0.4 eV on average, nearly always too narrow, and 28 edges of absorption by as much, either way."]}, "run_times": {"this_property": ["HSE06 single point with band energies (23 atoms, 3×3×3 k-mesh, bands at 4 k-points): 44 s on 16 vCPUs (AMD EPYC).", "r²SCAN single point with independent-particle optics, 2 runs (23 atoms, 4×4×4 k-mesh): 13 s (1 k-point for the optics, 37 empty bands) and 79 s (61 empty bands) on 4 vCPUs (AMD EPYC).", "Together these used 18 vCPU-minutes."]}}